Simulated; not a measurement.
{"material": "Fm-3m Co(100) on Immm Ti₃B₄(001)", "family": "joints between two conductors", "design": {"substrate": "Ti3B4", "film": "Co Fm-3m", "fit": 1}, "method": "One abrupt interface between two stoichiometric slabs in vacuum, at 0 K, with the film strained to the substrate. Indices are on the axes of each space group's standard setting. Each crystal was relaxed beforehand in r²SCAN+rVV10 in VASP. The learned potential PET-MAD ranked its faces and endings, and with D3 chose the arrangement, and but for magnetic metals and some other magnets set the film's thinning and inner displacements and each slab's far face, which DFT holds as they are. r²SCAN+rVV10 in our DFT code (PAW, 480 eV, dipole correction) relaxed up to 6 Å on each side of the interface, and the same atoms of each slab alone, for up to three pairs of endings. The values are those of the pair with the highest work of separation less the cost of its two cuts, which is the potential's less what the bare slabs gain in DFT.", "check_against_measurements": {"summary": "The works were compared with published values for 30 pairs. The 6 pairs of solid elements, whose values rest on estimated surface energies, were 0.27 J/m² off (root mean square), but the 24 of a metal on a carbide, nitride or boride, mostly measured as liquid drops and then raised by 28% (the median by which the solid metals' calculated surface energies exceed their liquids' measured surface tensions), were 1.3 J/m² too high on average, and their differences hardly beat predicting none (1.15 against 1.26 J/m²). The work functions of 41 faces, nearly all of elements, were 0.31 eV off, and 0.11 eV too low on average. Works between other compounds, and the distance, are unchecked. About a fifth of the library was added after this comparison: most of its magnets, ordered alloys and semimetals, every crystal of over 24 atoms, and those with Pr, Nd or a noble gas.", "properties": {"work of separation": {"bar": "missed, with an error in a change of 1.18 J/m², against a bar of 0.45 and 1.44 for predicting no change", "least_change_taken_as_resolved": "1.45 J/m²"}, "contact potential": {"bar": "missed, with an error in a change of 0.41 eV, against a bar of 0.30 and 0.82 for predicting no change", "least_change_taken_as_resolved": "0.45 eV"}}}, "warnings": ["Nothing tests how far the two crystals would react in time, or whether this interface could be grown. Other faces, endings or oxygen contents can give very different values."], "substrate": {"formula": "Ti3B4", "space_group": "Immm", "lattice_lengths_A": [3.033, 3.254, 13.715], "face": "(001)", "cells_in_the_ending": 1, "outer_planes_before_relaxing": "Ti, B at 0.7 Å, B at 1.7 Å, Ti at 2.5 Å", "on_the_relaxed_bare_face": "each element's outermost atom lies at a depth of 0.0 Å for Ti and 0.7 Å for B", "bare_work_function_eV": 3.83}, "film": {"formula": "Co", "space_group": "Fm-3m", "lattice_lengths_A": [3.502, 3.502, 3.502], "face": "(100)", "cells_in_the_ending": 1, "outer_planes_before_relaxing": "Co, Co at 1.8 Å", "note": "The lattice lengths are the unstrained crystal's, and the bare levels the strained film's.", "bare_work_function_eV": 4.43}, "fit": "8 cells of Co(100) on 5 of Ti₃B₄(001), with [010] along [2-10], in 49.4 Å² and 126 atoms; the film is strained by +3.9% and −3.2% in the plane and −0.4% along its normal", "values": {"work_of_separation_J_per_m2": 3.87, "shortest_distance_across_A": 2.27, "contact_potential_eV": 0.6}, "standard_errors": {}, "definitions": {"work_of_separation_J_per_m2": "The energy to part the interface into two relaxed slabs, with the film still strained.", "shortest_distance_across_A": "The shortest distance between an atom of the substrate and one of the film.", "contact_potential_eV": "The film's work function less the substrate's, on the bare faces that join."}, "search": ["the learned potential PET-MAD, with D3's dispersion, relaxed 32 placings, and has a work of separation of 4.75 J/m² for this one", "Ti₃B₄ ends, before relaxing and in one cell of its face, in Ti, B at 0.7 Å, B at 1.7 Å, Ti at 2.5 Å", "the potential has no spin, and was given Ni in place of Co", "in the search, ferromagnetic Co kept its bulk's structure throughout"], "other_endings": [], "bonding": "shortest distance across 2.27 Å (Co–B, the film's atom first); contacts within 1.17 times their covalent radii and 0.7 Å of both atoms' shortest: Co–B 8.1 per nm² at 2.27–2.34 Å, Co–Ti 42.6 per nm² at 2.36–3.06 Å", "structure": {"cell_A": [[-6.067, 3.254, 0.0], [-3.033, -6.508, 0.0], [0.0, 0.0, 38.4]], "symbols": "Ti B B Ti B B Ti Ti B B Ti B B Ti Ti B B Ti B B Ti Ti B B Ti B B Ti Ti B B Ti B B Ti Ti B B Ti B B Ti Ti B B Ti B B Ti Ti B B Ti B B Ti Ti B B Ti B B Ti Ti B B Ti B B Ti Co Co Co Co Co Co Co Co Co Co Co Co Co Co Co Co Co Co Co Co Co Co Co Co Co Co Co Co Co Co Co Co Co Co Co Co Co Co Co Co Co Co Co Co Co Co Co Co Co Co Co Co Co Co Co Co", "substrate_atoms": 70, "positions_from_the_learned_potential_A": [[-6.07, -1.62, 7.03], [-4.55, 0.0, 7.69], [-3.04, -3.25, 8.62], [-4.55, -1.63, 9.49], [-3.03, -3.25, 10.39], [-4.55, -3.25, 11.31], [-3.03, -1.63, 12.02], [-4.55, -0.0, 13.8], [-6.07, -1.63, 14.52], [-4.55, -1.63, 15.43], [-6.07, -3.25, 16.32], [-4.55, -1.63, 17.2], [-3.03, -1.63, 18.02], [-4.6, -3.26, 18.86], [-6.07, 1.63, 7.03], [-7.59, -3.25, 7.69], [-3.04, 0.0, 8.62], [-4.55, 1.63, 9.49], [-3.03, 0.0, 10.39], [-4.55, 0.0, 11.31], [-6.07, -4.88, 12.02], [-7.58, -3.25, 13.8], [-6.06, 1.63, 14.52], [-4.55, 1.63, 15.44], [-6.06, 0.0, 16.32], [-4.54, 1.65, 17.22], [-6.06, -4.88, 18.06], [-4.49, 0.01, 18.86], [-3.04, -1.62, 7.03], [-1.52, 0.0, 7.69], [-6.07, 0.0, 8.62], [-1.52, -1.63, 9.49], [-6.07, 0.0, 10.39], [-1.52, -3.25, 11.31], [-6.07, 1.63, 12.02], [-1.52, -0.0, 13.8], [-3.03, -1.63, 14.52], [-1.51, -1.63, 15.44], [-3.04, -3.26, 16.32], [-1.51, -1.64, 17.21], [-6.05, 1.62, 18.08], [-1.53, -3.26, 18.92], [-6.07, -4.88, 7.03], [-4.55, -3.25, 7.69], [-0.0, 0.0, 8.62], [-4.55, -4.88, 9.49], [-0.0, 0.0, 10.39], [-1.52, 0.0, 11.31], [-3.03, -4.88, 12.02], [-4.55, -3.25, 13.8], [-3.03, 1.63, 14.52], [-4.55, -4.88, 15.44], [-3.03, -0.0, 16.32], [-4.55, -4.91, 17.22], [-3.05, -4.88, 18.08], [-1.49, -0.06, 18.93], [-3.04, -4.88, 7.03], [-1.52, -3.25, 7.69], [-6.07, -3.25, 8.62], [-7.58, -1.63, 9.49], [-6.07, -3.25, 10.39], [-7.58, -3.25, 11.31], [-6.07, -1.63, 12.02], [-7.58, -0.0, 13.8], [-3.03, -4.88, 14.52], [-7.59, -1.62, 15.44], [-6.06, 3.25, 16.34], [-7.59, -1.62, 17.22], [-6.07, -1.61, 18.03], [-7.59, -3.21, 18.94], [-2.58, 0.4, 31.37], [-4.85, -4.48, 29.62], [-2.58, 0.4, 27.88], [-4.85, -4.48, 26.13], [-2.58, 0.4, 24.39], [-4.85, -4.48, 22.65], [-2.58, 0.4, 20.9], [-5.61, 2.03, 31.37], [-7.89, -2.85, 29.62], [-5.61, 2.03, 27.88], [-7.89, -2.85, 26.13], [-5.61, 2.03, 24.39], [-7.89, -2.85, 22.65], [-5.61, 2.03, 20.9], [-3.34, -5.29, 31.37], [-2.58, -3.67, 29.62], [-3.34, -5.29, 27.88], [-2.58, -3.67, 26.13], [-3.34, -5.29, 24.39], [-2.58, -3.67, 22.65], [-3.34, -5.29, 20.9], [-4.09, -2.85, 31.37], [-3.34, -1.23, 29.62], [-4.09, -2.85, 27.88], [-3.34, -1.23, 26.13], [-4.09, -2.85, 24.39], [-3.34, -1.23, 22.65], [-4.09, -2.85, 20.9], [-6.37, -3.67, 31.37], [-5.61, -2.04, 29.62], [-6.37, -3.67, 27.88], [-5.61, -2.04, 26.13], [-6.37, -3.67, 24.39], [-5.61, -2.04, 22.65], [-6.37, -3.67, 20.9], [-7.13, -1.23, 31.37], [-6.37, 0.4, 29.62], [-7.13, -1.23, 27.88], [-6.37, 0.4, 26.13], [-7.13, -1.23, 24.39], [-6.37, 0.4, 22.65], [-7.13, -1.23, 20.9], [-1.82, -2.04, 31.37], [-1.06, -0.41, 29.62], [-1.82, -2.04, 27.88], [-1.06, -0.41, 26.13], [-1.82, -2.04, 24.39], [-1.06, -0.41, 22.65], [-1.82, -2.04, 20.9], [-4.85, -0.41, 31.37], [-4.09, 1.21, 29.62], [-4.85, -0.41, 27.88], [-4.09, 1.21, 26.13], [-4.85, -0.41, 24.39], [-4.09, 1.21, 22.65], [-4.85, -0.41, 20.9]], "relaxed_positions_A": [[-6.07, -1.62, 7.03], [-4.55, 0.0, 7.69], [-3.04, -3.25, 8.62], [-4.55, -1.63, 9.49], [-3.03, -3.25, 10.39], [-4.55, -3.25, 11.31], [-3.03, -1.63, 12.02], [-4.55, 0.0, 13.8], [-6.07, -1.62, 14.53], [-4.56, -1.62, 15.45], [-6.08, -3.23, 16.34], [-4.56, -1.6, 17.22], [-3.03, -1.62, 18.05], [-4.55, -3.21, 18.87], [-6.07, 1.63, 7.03], [-7.59, -3.25, 7.69], [-3.04, 0.0, 8.62], [-4.55, 1.63, 9.49], [-3.03, 0.0, 10.39], [-4.55, 0.0, 11.31], [-6.07, -4.88, 12.02], [-7.58, -3.25, 13.8], [-6.07, 1.63, 14.53], [-4.55, 1.64, 15.45], [-6.07, 0.01, 16.34], [-4.56, 1.65, 17.22], [-6.08, -4.83, 18.12], [-4.53, 0.03, 18.89], [-3.04, -1.62, 7.03], [-1.52, 0.0, 7.69], [-6.07, 0.0, 8.62], [-1.52, -1.63, 9.49], [-6.07, 0.0, 10.39], [-1.52, -3.25, 11.31], [-6.07, 1.63, 12.02], [-1.52, 0.0, 13.8], [-3.04, -1.62, 14.53], [-1.51, -1.62, 15.44], [-3.04, -3.24, 16.33], [-1.51, -1.62, 17.21], [-6.07, 1.64, 18.12], [-1.51, -3.27, 18.83], [-6.07, -4.88, 7.03], [-4.55, -3.25, 7.69], [-0.0, 0.0, 8.62], [-4.55, -4.88, 9.49], [-0.0, 0.0, 10.39], [-1.52, 0.0, 11.31], [-3.03, -4.88, 12.02], [-4.55, -3.25, 13.8], [-3.04, 1.63, 14.53], [-4.56, -4.87, 15.45], [-3.04, 0.02, 16.34], [-4.57, -4.85, 17.22], [-3.06, -4.86, 18.11], [-1.53, 0.0, 18.86], [-3.04, -4.88, 7.03], [-1.52, -3.25, 7.69], [-6.07, -3.25, 8.62], [-7.58, -1.63, 9.49], [-6.07, -3.25, 10.39], [-7.58, -3.25, 11.31], [-6.07, -1.63, 12.02], [-7.58, 0.0, 13.8], [-3.04, -4.88, 14.53], [-7.59, -1.62, 15.44], [-6.08, 3.27, 16.34], [-7.6, -1.62, 17.2], [-6.08, -1.61, 18.11], [-7.64, -3.21, 18.87], [-2.55, 0.33, 31.3], [-4.82, -4.55, 29.56], [-2.55, 0.33, 27.82], [-4.82, -4.55, 26.07], [-2.53, 0.33, 24.33], [-4.83, -4.62, 22.62], [-2.34, 0.07, 21.13], [-5.58, 1.96, 31.3], [-7.86, -2.92, 29.56], [-5.58, 1.96, 27.82], [-7.86, -2.92, 26.07], [-5.57, 1.96, 24.36], [-7.71, -3.02, 21.88], [-5.97, 1.75, 20.44], [-3.31, -5.36, 31.3], [-2.55, -3.74, 29.56], [-3.31, -5.36, 27.82], [-2.55, -3.74, 26.07], [-3.27, -5.38, 24.32], [-2.43, -4.01, 22.5], [-3.16, -4.95, 20.41], [-4.06, -2.92, 31.3], [-3.31, -1.29, 29.56], [-4.06, -2.92, 27.82], [-3.31, -1.29, 26.07], [-4.06, -3.0, 24.3], [-3.25, -1.36, 22.82], [-4.36, -2.92, 21.24], [-6.34, -3.74, 31.3], [-5.58, -2.11, 29.56], [-6.34, -3.74, 27.82], [-5.58, -2.11, 26.07], [-6.36, -3.72, 24.32], [-5.78, -2.0, 22.73], [-6.18, -4.44, 20.43], [-7.1, -1.29, 31.3], [-6.34, 0.33, 29.56], [-7.1, -1.29, 27.82], [-6.34, 0.33, 26.07], [-7.14, -1.25, 24.4], [-6.47, 0.41, 22.45], [-6.35, -1.64, 20.36], [-1.79, -2.11, 31.3], [-1.03, -0.48, 29.56], [-1.79, -2.11, 27.82], [-1.03, -0.48, 26.07], [-1.74, -2.16, 24.37], [-0.76, -0.47, 22.57], [-2.24, -2.22, 20.85], [-4.82, -0.48, 31.3], [-4.06, 1.15, 29.56], [-4.82, -0.48, 27.82], [-4.06, 1.15, 26.07], [-4.86, -0.4, 24.29], [-4.14, 1.29, 22.6], [-4.61, -0.42, 21.21]], "largest_force_eV_per_A": 0.066}, "run_times": ["structure search with the learned potential PET-MAD and D3 (126 atoms): 123 s on 16 vCPUs (AMD EPYC).", "r²SCAN+rVV10 relaxation of a slab in our DFT code (126 atoms): 3,287 s on 16 vCPUs (Intel Xeon).", "r²SCAN+rVV10 relaxation of a slab in our DFT code, 2 runs (56 to 126 atoms): 116 to 297 s each on 16 vCPUs (Intel Xeon).", "r²SCAN+rVV10 single point of a slab in our DFT code (126 atoms): 1,162 s on 60 vCPUs (Intel Xeon).", "r²SCAN+rVV10 relaxation of a slab in our DFT code (70 atoms): 117 s on 16 vCPUs (Intel Xeon).", "r²SCAN+rVV10 single point of a slab in our DFT code, 2 runs (56 to 70 atoms): 128 to 165 s each on 16 vCPUs (Intel Xeon)."]}